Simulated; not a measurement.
{"formula": "YPt4In4", "space_group": "P6_3/mmc", "property": "vacancy", "of": {"defect": "Pt vacancy", "site": ["Pt", "4f", "1/3", "2/3", 0.0946], "charge": 0}, "method": {"name": "r²SCAN supercell, relaxed in a fixed cell", "program": "dft", "known_error": "In 25 pure metals the vacancy's energy was 0.3 eV from the measured one on average and up to 1.1 eV off; no alloy or metallic compound was checked, and of magnetic compounds only two oxides, whose O vacancies were 0.3 and 0.9 eV too high."}, "notes": ["It is in a supercell of 72 atoms that repeats every 9.1 Å.", "In the compound the chemical potential of Pt is at most its element's, and wherever it is lower, the vacancy costs less by as much.", "An element's sites are numbered in the order in which the structure lists them.", "The values leave out spin–orbit coupling."], "values": {"formation_energy_with_its_atom_put_in_its_element_eV": 1.65, "the_same_with_no_atom_moved_eV": 1.7, "element_as": "fcc Pt (space group Fm-3m)", "change_of_net_moment_muB": 0.0}, "structure": {"cell": {"a": 4.567, "c": 20.069}, "sites": [["Y", "2c", "1/3", "2/3", 0.25], ["Pt", "4f", "1/3", "2/3", 0.0946], ["Pt", "4f", "1/3", "2/3", 0.6799], ["In", "4e", 0, 0, 0.1414], ["In", "4f", "1/3", "2/3", 0.5417]], "relaxed_in": "r²SCAN", "starting_structure": "a calculated one from the Materials Cloud three-dimensional crystals database, as copied in the data set Massive Atomic Diversity"}, "ground_state": {"method": "r²SCAN", "program": "dft", "energy_above_hull_meV_per_atom": 0, "magnetic_order": "none"}, "notes_on_the_results": {"notes": ["Of the sites that DFT relaxed, the cheapest is Pt1.", "Relaxing moves the nearest atoms: 7 In by 0.02 Å inwards on average; 1 Y by 0.03 Å inwards; 3 Pt by 0.03 Å inwards.", "A learned potential (PET-OMat) gave DFT its first guesses, and found no other low minimum by pushing the atoms around this vacancy. Also relaxed: Pt2 from its first guess, 0.09 eV higher (its largest move is In's 0.08 Å); Pt2 from a pushed guess, 0.52 eV higher (its largest move is Pt's 1.41 Å and its shortest new contact is In–Pt at 3.12 Å). Part of that comparison is only on the relaxation's coarser k-points."]}, "run_times": {"this_property": ["The learned potential PET-OMat, relaxations of a supercell with a vacancy (71 atoms, 2 defect positions): 71 s on 16 vCPUs (AMD EPYC).", "r²SCAN relaxation in a fixed cell, 4 runs (18 k-points): from 75 s (71 atoms, 5 steps) to 76 s (72 atoms, 4 steps) on 16 vCPUs (AMD EPYC), summing to 5.0 min.", "r²SCAN single point, 11 runs: from 14 s (18 atoms, 588 k-points) to 2.6 min (71 atoms, 147 k-points) on 16 vCPUs (AMD EPYC), summing to 17 min.", "r²SCAN single point (18 atoms, 72 k-points): 17 s on 4 vCPUs (AMD EPYC).", "Together these used 6.3 vCPU-hours.", "Its runs, timed or not, include those on the perfect crystal, but not any shared ones behind its element's energy."]}}